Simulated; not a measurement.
{"formula": "Zr6CuAu", "space_group": "Pm-3", "property": "relaxed structure and formation energy", "method": {"name": "r²SCAN", "program": "our DFT code", "known_error": "On alloys and other crystals with few anions or none in our tests, it missed measured formation enthalpies by 0.05 eV per atom and volumes by 1.5% on average. Its competing phases and elements may have used any of our builds. Put on one zero, their energies agreed within 0.13 meV per atom in nine of ten, but about one magnetic run in fifty ended in another state."}, "notes": ["A learned potential took the relaxation's first steps, and DFT finished it. No distortion of lower symmetry was looked for, except any that an order of spins or orbitals brings, so the crystal may be unstable against one.", "The values with spin–orbit coupling rest on a further run, with no atom moved. All the others leave it out. In our tests on six compounds, our DFT code and VASP differed by 0.01 eV per atom on average in the coupling's effect on the formation energy.", "The hull is built from a list of measured and predicted phases of these elements, in the same method. Most of those were relaxed by a learned potential and then loosely by DFT, which in a few left the potential's cell as it was.", "In our tests the cohesive energies of 22 transition metals missed by 0.4 eV per atom on average, and a compound carries its elements' errors in proportion.", "The states at the Fermi level are averaged over about 0.1 eV.", "The formation energy is relative to ω-Zr (lower in r²SCAN than its usual form), fcc Cu and fcc Au.", "Our list of phases has no other structure of this formula, so none was compared."], "structure": {"cell": {"a": 5.476}, "sites": [["Zr", "6f", 0.2484, 0, 0.5], ["Cu", "1a", 0, 0, 0], ["Au", "1b", 0.5, 0.5, 0.5]], "relaxed_in": "r²SCAN", "before_relaxation": {"source": "a calculated one from the Alexandria database", "space_group": "Pm-3", "cell": {"a": 5.501}, "sites": [["Zr", "6f", 0.2486, 0, 0.5], ["Cu", "1a", 0, 0, 0], ["Au", "1b", 0.5, 0.5, 0.5]]}}, "values": {"formation_energy_eV_per_atom": -0.173, "energy_above_hull_meV_per_atom": 63, "cohesive_energy_eV_per_atom": 5.36, "band_gap_eV": 0.0, "states_at_fermi_level_per_eV_per_atom": 1.18, "unenhanced_sommerfeld_coefficient_mJ_per_K2_per_mol_of_atoms": 2.79, "density_g_per_cm3": 8.17, "volume_Å3_per_atom": 20.53, "magnetic_order": "none", "formation_energy_with_spin_orbit_eV_per_atom": -0.189, "band_gap_with_spin_orbit_eV": 0.0, "states_at_fermi_level_with_spin_orbit_per_eV_per_atom": 1.17, "dimensions_of_bonding": 3, "is_polar": false, "nearest_neighbours_Å": {"Zr–Zr": 2.72, "Zr–Cu": 3.06, "Zr–Au": 3.07}, "neighbours": {"Zr": "10 Zr (1 at 2.72, 1 at 2.76 and 8 at 3.35 Å), 2 Cu at 3.06 Å and 2 Au at 3.07 Å", "Cu": "12 Zr at 3.06 Å [icosahedron]", "Au": "12 Zr at 3.07 Å [icosahedron]"}, "lowest_mixture_of_other_formulas": [{"formula": "Zr3Au", "space_group": "Pm-3n", "share_of_atoms": 0.5, "formation_energy_eV_per_atom": -0.375, "structure_is_from": "the Materials Project"}, {"formula": "Zr2Cu", "space_group": "I4/mmm", "share_of_atoms": 0.375, "formation_energy_eV_per_atom": -0.128, "structure_is_from": "the Materials Project"}, {"formula": "Zr", "share_of_atoms": 0.125}], "energy_above_that_mixture_meV_per_atom": 63}, "notes_on_the_results": {"notes": ["No lower state came from starting with parallel or opposed spins."]}, "run_times": {"relaxation_and_ground_state": ["The learned potential PET-MAD, first guess at the structure, which DFT may not use (8 atoms): 11 s on 4 vCPUs (Intel Xeon).", "Our DFT code, r²SCAN single point, 11 runs (8 atoms): from 5 s (250 k-points, light settings) to 21 s (250 k-points, spin-polarised, light settings) on 4 vCPUs, summing to 2.4 min.", "Our DFT code, r²SCAN single point, 6 runs (16 atoms, spin-polarised, light settings): from 12 s (5×5×5 k-mesh) to 44 s (128 k-points) on 16 vCPUs, summing to 2.2 min.", "Our DFT code, r²SCAN relaxation (8 atoms, 250 k-points, 5 steps): 14 s on 4 vCPUs (Intel Xeon).", "Our DFT code, r²SCAN single point with band energies (8 atoms, 250 k-points, bands at 98 k-points): 15 s on 4 vCPUs (AMD EPYC).", "Our DFT code, r²SCAN single point with density of states (8 atoms, 108 k-points, 864-point k-mesh for the density of states): 15 s on 4 vCPUs (Intel Xeon).", "Our DFT code, r²SCAN+SOC single point with density of states (8 atoms, 108 k-points, 864-point k-mesh for the density of states): 15 s on 16 vCPUs (AMD EPYC).", "Together these used 53 vCPU-minutes."]}}